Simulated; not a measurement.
{"formula": "ZnB12O14(OH)10", "space_group": "P2_1/c", "property": "relaxed structure and ground state", "method": {"name": "rev-vdW-DF2", "program": "VASP 6.6.1", "in_general": "The crystal is relaxed with density functional theory in VASP, a plane-wave PAW code, using rev-vdW-DF2, a nonlocal van der Waals functional, with spin. DFT starts from a learned potential's guess (PET-MAD or PET-OMat) where that lies near the starting structure, and from the starting structure too where the guess goes far. A few collinear magnetic orders are tried wherever a moment survives, and the relaxation keeps the starting symmetry unless such an order lowers it. All this is at 0 K, for perfectly ordered crystals, without zero-point energy, spin–orbit coupling or a Hubbard U. VASP gives the energies, forces and stresses, and our own optimiser moves the atoms and the cell, with the stress corrected for the finite cutoff."}, "values": {"volume_Å3_per_atom": 8.93, "density_g_per_cm3": 2.33, "formation_energy_eV_per_atom": -2.015, "band_gap_eV": 5.73, "least_direct_gap_eV": 5.73, "magnetic_order": "none"}, "structure": {"cell": {"a": 11.522, "b": 8.584, "c": 8.69, "beta": 102.54}, "sites": [["Zn", "2a", 0, 0, 0], ["H", "4e", 0.1834, 0.1166, 0.3485], ["H", "4e", 0.2112, 0.6405, 0.5049], ["H", "4e", 0.2608, 0.5931, 0.064], ["H", "4e", 0.3238, 0.223, 0.7033], ["H", "4e", 0.4099, 0.0954, 0.9303], ["B", "4e", 0.0207, 0.2476, 0.7516], ["B", "4e", 0.0854, 0.518, 0.2036], ["B", "4e", 0.1468, 0.2032, 0.5566], ["B", "4e", 0.2822, 0.0418, 0.1383], ["B", "4e", 0.3476, 0.6016, 0.8932], ["B", "4e", 0.473, 0.5971, 0.7069], ["O", "4e", 0.0108, 0.0784, 0.7681], ["O", "4e", 0.0502, 0.2133, 0.1005], ["O", "4e", 0.0831, 0.6755, 0.2217], ["O", "4e", 0.1308, 0.2016, 0.3814], ["O", "4e", 0.1597, 0.4556, 0.1154], ["O", "4e", 0.1872, 0.5337, 0.5234], ["O", "4e", 0.2654, 0.2161, 0.1183], ["O", "4e", 0.2739, 0.0055, 0.3018], ["O", "4e", 0.3236, 0.6561, 0.0311], ["O", "4e", 0.3982, 0.0028, 0.1095], ["O", "4e", 0.4205, 0.1395, 0.8281], ["O", "4e", 0.4476, 0.8458, 0.3451]], "relaxed_in": "rev-vdW-DF2", "starting_structure": "a measured one from the Crystallography Open Database", "before_relaxation": {"space_group": "P2_1/c", "cell": {"a": 11.562, "b": 8.581, "c": 8.677, "beta": 102.61}, "sites": [["Zn", "2a", 0, 0, 0], ["H", "4e", 0.1726, 0.133, 0.361], ["H", "4e", 0.201, 0.619, 0.493], ["H", "4e", 0.2822, 0.594, 0.0649], ["H", "4e", 0.3103, 0.233, 0.683], ["H", "4e", 0.4172, 0.1012, 0.911], ["B", "4e", 0.0218, 0.2497, 0.7535], ["B", "4e", 0.0848, 0.5156, 0.2047], ["B", "4e", 0.147, 0.2046, 0.5599], ["B", "4e", 0.2821, 0.0395, 0.1416], ["B", "4e", 0.3512, 0.5973, 0.8976], ["B", "4e", 0.4724, 0.596, 0.7087], ["O", "4e", 0.0118, 0.0806, 0.7706], ["O", "4e", 0.0515, 0.2113, 0.1034], ["O", "4e", 0.0814, 0.6727, 0.2213], ["O", "4e", 0.1302, 0.2005, 0.3848], ["O", "4e", 0.1601, 0.4531, 0.1195], ["O", "4e", 0.1858, 0.5353, 0.5293], ["O", "4e", 0.2643, 0.2136, 0.1195], ["O", "4e", 0.2756, 0.0048, 0.3054], ["O", "4e", 0.3314, 0.6498, 0.037], ["O", "4e", 0.3965, 0.0004, 0.111], ["O", "4e", 0.4225, 0.1394, 0.8262], ["O", "4e", 0.4498, 0.8497, 0.3487]]}}, "measured": ["The calculation began from the structure of COD 1562654 (Yang et al., Journal of Solid State Chemistry, 2013, doi:10.1016/j.jssc.2013.02.017)."], "notes_on_the_results": {"notes": ["Relaxed ZnB₁₂O₁₄(OH)₁₀: space group P2_1/c, 94 atoms in the primitive cell, 8.93 Å³ per atom, 2.33 g/cm³", "Neighbours: Zn has 6 O (2 at 2.06, 2 at 2.14 and 2 at 2.15 Å) [ZnO₆ octahedron, angles 82 to 98°]. H1 and H4 have 1 O at 1.03 Å, and face 1 O at 1.53 to 1.55 Å (O–H···O 173 to 175°). H2 has 1 O at 0.98 Å, and faces 1 O at 2.16 Å (O–H···O 157°). H3 and H5 have 1 O at 0.99 to 1.00 Å, and face 1 O at 1.78 Å (O–H···O 171 to 175°). B1, B3 and B4 have 4 O at 1.43 to 1.57 Å. B2, B5 and B6 have 3 O at 1.36 to 1.40 Å. O1 and O2 have 2 B at 1.40 to 1.47 Å (118 to 119° apart) and 1 Zn at 2.06 to 2.15 Å. O3, O5, O8, O10 and O12 have 2 B at 1.36 to 1.48 Å (119 to 122° apart). O4 and O7 have 1 H at 1.03 Å and 2 B at 1.49 to 1.57 Å (B–O–B 125 to 129°). O6 has 1 H at 0.98 Å, 1 B at 1.46 Å and 1 Zn at 2.14 Å (B–O–Zn 126°). O9 and O11 have 1 H at 0.99 to 1.00 Å and 1 B at 1.37 to 1.38 Å.", "The strongest bonds, judged by their lengths, form layers, and the shortest contact between those is H–O at 1.55 Å. Between atoms other than H it is O–O at 2.58 Å.", "DFT ends in this structure both from the starting structure and from a learned potential's guess.", "Formation energy: −2.015 eV per atom, from hcp Zn (space group P6_3/mmc), H₂ molecules, α-rhombohedral B (space group R-3m) and O₂ molecules.", "Magnetism: no moments survive from a start with parallel spins.", "Band gap (rev-vdW-DF2): 5.73 eV, direct, at Γ. The valence bands are as high at the zone-boundary point k = (0.5, 0, 0), to within 0.01 eV. Here k is in the reciprocal axes of the conventional cell."]}, "run_times": {"this_calculation": ["The learned potential PET-MAD, first guess at the structure, which DFT may not use (94 atoms): 59 s on 4 vCPUs (AMD EPYC).", "VASP, rev-vdW-DF2 single point, 2 runs (94 atoms, 8 k-points, spin-polarised, light settings): 11 to 12 min each on 32 vCPUs (AMD EPYC).", "The learned potential PET-OMat, finite-difference Hessian to precondition DFT's relaxation, 3 runs (94 atoms): 40 to 46 s each on 4 vCPUs (AMD EPYC), summing to 2.1 min.", "VASP, rev-vdW-DF2 relaxation, 3 runs (94 atoms): from 49 min (30 k-points, 3 steps) to 76 min (4 k-points, 18 steps) on 32 vCPUs, summing to 3.0 h.", "VASP, rev-vdW-DF2 single point with band energies (94 atoms, 12 k-points, bands at 59 k-points): 48 min on 32 vCPUs (AMD EPYC).", "Together these used 134 vCPU-hours."]}}